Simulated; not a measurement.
{"formula": "Ca6CuSb2", "space_group": "P-62m", "property": "relaxed structure and formation energy", "method": {"name": "r²SCAN+rVV10", "program": "dft"}, "notes": ["A learned potential took the relaxation's first steps, and DFT finished it. No distortion of lower symmetry was looked for, except any that an order of spins or orbitals brings, so the crystal may be unstable against one.", "The values with spin–orbit coupling rest on a further run, with no atom moved. All the others leave it out.", "The hull is built from a list of measured and predicted phases of these elements, in the same method. Most of those were relaxed by a learned potential and then loosely by DFT, which in a few left the potential's cell as it was.", "In our tests the cohesive energies of 22 transition metals missed by 0.4 eV per atom on average, and a compound carries its elements' errors in proportion.", "The states at the Fermi level are averaged over about 0.1 eV.", "A label such as Ca1 counts that element's sites, in the structure's order.", "The formation energy is relative to fcc Ca, fcc Cu and rhombohedral Sb.", "Our list of phases has no other structure of this formula, so none was compared."], "values": {"formation_energy_eV_per_atom": -0.682, "energy_above_hull_meV_per_atom": 48, "cohesive_energy_eV_per_atom": 3.24, "band_gap_eV": 0.0, "states_at_fermi_level_per_eV_per_atom": 0.13, "unenhanced_sommerfeld_coefficient_mJ_per_K2_per_mol_of_atoms": 0.3, "density_g_per_cm3": 3.37, "volume_Å3_per_atom": 29.96, "magnetic_order": "none", "formation_energy_with_spin_orbit_eV_per_atom": -0.682, "band_gap_with_spin_orbit_eV": 0.0, "states_at_fermi_level_with_spin_orbit_per_eV_per_atom": 0.13, "dimensions_of_bonding": 3, "is_polar": false, "nearest_neighbours_Å": {"Ca–Cu": 3.05, "Ca–Sb": 3.18}, "neighbours": {"Ca1": "4 Sb at 3.38 Å, 1 Cu at 3.41 Å and 6 Ca (2 at 3.63 and 4 at 3.74 Å)", "Ca2": "2 Cu at 3.05 Å, 2 Sb at 3.18 Å and 8 Ca (2 at 3.53, 2 at 3.63 and 4 at 3.74 Å)", "Cu": "9 Ca (6 at 3.05 and 3 at 3.41 Å) [tricapped trigonal prism]", "Sb": "9 Ca (3 at 3.18 and 6 at 3.38 Å) [tricapped trigonal prism]"}, "lowest_mixture_of_other_formulas": [{"formula": "Ca2Sb", "space_group": "I4/mmm", "share_of_atoms": 0.667, "formation_energy_eV_per_atom": -1.066, "structure_is_from": "the Materials Project"}, {"formula": "Ca3Cu2", "space_group": "Cmc2_1", "share_of_atoms": 0.278, "formation_energy_eV_per_atom": -0.071, "structure_is_by_analogy": true}, {"formula": "Ca", "share_of_atoms": 0.056}], "energy_above_that_mixture_meV_per_atom": 48}, "structure": {"cell": {"a": 8.281, "c": 4.541}, "sites": [["Ca", "3f", 0.4116, 0, 0], ["Ca", "3g", 0.7536, 0, 0.5], ["Cu", "1a", 0, 0, 0], ["Sb", "2d", "1/3", "2/3", 0.5]], "relaxed_in": "r²SCAN+rVV10", "before_relaxation": {"source": "a calculated one from the Alexandria database", "space_group": "P-62m", "cell": {"a": 8.363, "c": 4.567}, "sites": [["Ca", "3f", 0.4095, 0, 0], ["Ca", "3g", 0.7533, 0, 0.5], ["Cu", "1a", 0, 0, 0], ["Sb", "2d", "1/3", "2/3", 0.5]]}}, "notes_on_the_results": {"notes": ["No moments survive from a start with parallel spins."], "on_the_method": {"known_error": "On compounds with a large volume per atom in our tests, it missed measured formation enthalpies by 0.06 eV per atom and volumes by 1.7% on average. Its competing phases and elements may have used any of our builds. Put on one zero, their energies agreed within 0.13 meV per atom in nine of ten, but about one magnetic run in fifty ended in another state."}}, "run_times": {"relaxation_and_ground_state": ["The learned potential PET-MAD, first guess at the structure, which DFT may not use (9 atoms): 14 s on 4 vCPUs (Intel Xeon).", "r²SCAN+rVV10 single point, 4 runs (9 atoms): from 14 s (200 k-points, light settings) to 43 s (200 k-points, spin-polarised, light settings) on 4 vCPUs (AMD EPYC), summing to 1.7 min.", "r²SCAN+rVV10 relaxation (9 atoms, 200 k-points, 4 steps): 11 s on 16 vCPUs (AMD EPYC).", "r²SCAN+rVV10 single point with band energies (9 atoms, 225 k-points, bands at 98 k-points): 17 s on 16 vCPUs (AMD EPYC).", "r²SCAN+rVV10 single point with density of states (9 atoms, 112 k-points, 896-point k-mesh for the density of states): 14 s on 16 vCPUs (AMD EPYC).", "r²SCAN+rVV10+SOC single point with density of states (9 atoms, 112 k-points, 896-point k-mesh for the density of states): 34 s on 16 vCPUs (AMD EPYC).", "Together these used 28 vCPU-minutes."]}}